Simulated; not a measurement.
{"formula": "Ag2CuTaS4", "space_group": "Pmn2_1", "property": "phonon spectrum", "method": {"name": "harmonic phonons by finite displacements in r²SCAN", "program": "The DFT code for the forces and phonopy 4.13 for the interpolation, with our own scripts for the force constants and sums", "known_error": "In our tests of r²SCAN on insulators without moments, the highest optical frequency at Γ, without any longitudinal shift, was typically 1.3% from the measured one (91 crystals) and the entropy at 298 K 1.2% (62), with nine in ten within about 6 and 4%, but one soft polar mode was 30% too low."}, "notes": ["The force constants are from frozen waves at 8 distinct wavevectors, on a superlattice that is at least 13 Å across.", "The LO–TO splitting is from Born charges and ε∞ found by perturbation theory with r²SCAN.", "The optical frequencies at Γ are without the shift of the longitudinal modes.", "The sums over the modes are given whether or not the crystal survives to each temperature, and leave out anharmonicity and thermal expansion.", "An instability between the calculated wavevectors could be missed, as could a weak one to a uniform strain.", "The Debye temperature is that of a Debye spectrum with the same mean frequency, and can lie far from the usual one, which rests on the sound waves.", "The dispersion's lines are in the reciprocal axes of the conventional cell, and run from Γ up to the wave that doubles the primitive cell. A point with * is interpolated, which is least sure for the lowest branches, and can make a real mode imaginary. At ζ = 0 the longitudinal modes have their shift for that direction.", "Wavevectors q are in the reciprocal axes of the conventional cell.", "The values leave out spin–orbit coupling.", "The remaining notes are on the crystal's structure and ground state.", "r²SCAN puts Cu's and Ag's filled d levels too high, so such a compound's gap is typically 0.6 to 1.1 eV too narrow, and can close."], "values": {"has_imaginary_modes": false, "highest_frequency_cm-1": 431, "optical_frequencies_at_gamma_cm-1": [28, 36, 39, 42, 43, 45, 51, 52, 58, 65, 66, 71, 74, 75, 87, 106, 109, 114, 119, 121, 128, 175, 184, 207, 215, 216, 218, 229, 229, 230, 236, 246, 252, 257, 258, 259, 260, 373, 386, 393, 399, 400, 413, 422, 427], "highest_longitudinal_frequency_at_gamma_cm-1": 431, "frequencies_at_zone_boundary_cm-1": {"q = (0, 1/2, 0)": [18, 29, 30, 32, 37, 37, 38, 43, 46, 53, 54, 63, 67, 68, 71, 74, 81, 81, 105, 111, 113, 114, 122, 129, 177, 183, 207, 208, 211, 216, 225, 236, 238, 242, 245, 252, 255, 255, 257, 259, 372, 387, 397, 401, 402, 418, 426, 428], "q = (1/2, 1/2, 0)": [26, 26, 30, 30, 39, 39, 46, 46, 57, 57, 60, 60, 62, 62, 77, 77, 92, 92, 102, 102, 111, 111, 125, 125, 195, 195, 201, 201, 216, 216, 231, 231, 237, 237, 244, 244, 254, 254, 257, 257, 384, 384, 398, 398, 411, 411, 424, 424], "q = (0, 0, 1/2)": [26, 26, 30, 30, 40, 40, 41, 41, 49, 49, 55, 55, 59, 59, 75, 75, 91, 91, 113, 113, 116, 116, 117, 117, 179, 179, 210, 210, 216, 216, 237, 237, 237, 237, 243, 243, 246, 246, 263, 263, 380, 380, 398, 398, 417, 417, 425, 425], "q = (1/2, 0, 0)": [27, 27, 32, 32, 37, 37, 45, 45, 50, 50, 61, 61, 68, 68, 74, 74, 83, 83, 105, 105, 114, 114, 125, 125, 195, 195, 204, 204, 214, 214, 228, 228, 237, 237, 246, 246, 256, 256, 258, 258, 384, 384, 404, 404, 407, 407, 424, 424], "q = (1/2, 0, 1/2)": [31, 31, 34, 34, 42, 42, 44, 44, 49, 49, 59, 59, 66, 66, 72, 72, 101, 101, 109, 109, 113, 113, 116, 116, 195, 195, 204, 204, 216, 216, 228, 228, 242, 242, 243, 243, 247, 247, 259, 259, 384, 384, 395, 395, 416, 416, 423, 423], "q = (0, 1/2, 1/2)": [31, 31, 34, 34, 38, 38, 41, 41, 44, 44, 59, 59, 62, 62, 76, 76, 95, 95, 111, 111, 116, 116, 116, 116, 179, 179, 214, 214, 214, 214, 232, 232, 235, 235, 247, 247, 249, 249, 258, 258, 381, 381, 401, 401, 414, 414, 424, 424], "q = (1/2, 1/2, 1/2)": [31, 31, 34, 34, 39, 39, 46, 46, 48, 48, 59, 59, 70, 70, 72, 72, 103, 103, 110, 110, 112, 112, 116, 116, 198, 198, 202, 202, 217, 217, 232, 232, 237, 237, 240, 240, 252, 252, 253, 253, 390, 390, 397, 397, 412, 412, 422, 422]}, "dispersion_cm-1": {"(ζ, 0, 0)": {"ζ = 0": [0, 0, 0, 28, 36, 39, 42, 43, 45, 51, 54, 58, 65, 66, 71, 74, 75, 87, 106, 109, 116, 119, 121, 128, 175, 186, 207, 215, 216, 218, 229, 229, 230, 236, 246, 252, 257, 258, 259, 260, 386, 393, 399, 400, 402, 413, 422, 427], "ζ = 1/4*": [15, 16, 31, 31, 37, 39, 42, 44, 47, 55, 57, 57, 66, 66, 70, 74, 75, 91, 102, 111, 113, 118, 122, 127, 182, 192, 205, 211, 214, 218, 228, 229, 233, 238, 244, 250, 256, 258, 258, 259, 383, 389, 400, 403, 405, 411, 422, 426], "ζ = 1/2": [27, 27, 32, 32, 37, 37, 45, 45, 50, 50, 61, 61, 68, 68, 74, 74, 83, 83, 105, 105, 114, 114, 125, 125, 195, 195, 204, 204, 214, 214, 228, 228, 237, 237, 246, 246, 256, 256, 258, 258, 384, 384, 404, 404, 407, 407, 424, 424]}, "(0, ζ, 0)": {"ζ = 0": [0, 0, 0, 28, 36, 39, 42, 43, 45, 51, 52, 58, 65, 66, 71, 74, 75, 92, 106, 109, 114, 119, 121, 128, 175, 184, 207, 215, 216, 219, 229, 229, 233, 236, 246, 252, 257, 259, 259, 260, 373, 386, 393, 399, 408, 417, 427, 429], "ζ = 1/4*": [13, 18, 30, 33, 38, 40, 42, 43, 46, 47, 52, 55, 64, 67, 70, 75, 76, 89, 106, 110, 114, 117, 121, 129, 176, 183, 209, 210, 212, 217, 228, 231, 237, 241, 244, 252, 256, 257, 258, 259, 373, 386, 395, 400, 406, 417, 427, 428], "ζ = 1/2": [18, 29, 30, 32, 37, 37, 38, 43, 46, 53, 54, 63, 67, 68, 71, 74, 81, 81, 105, 111, 113, 114, 122, 129, 177, 183, 207, 208, 211, 216, 225, 236, 238, 242, 245, 252, 255, 255, 257, 259, 372, 387, 397, 401, 402, 418, 426, 428]}, "(0, 0, ζ)": {"ζ = 0": [0, 0, 0, 28, 36, 39, 42, 44, 45, 51, 52, 58, 65, 66, 71, 74, 75, 87, 106, 109, 114, 119, 122, 128, 175, 184, 207, 215, 216, 218, 229, 229, 230, 240, 246, 253, 257, 258, 259, 260, 373, 386, 393, 400, 413, 422, 422, 431], "ζ = 1/4*": [17, 18, 28, 35, 39, 42, 43, 43, 49, 52, 53, 55, 59, 62, 68, 74, 74, 94, 108, 113, 115, 118, 120, 124, 176, 182, 207, 215, 215, 217, 231, 232, 232, 239, 244, 248, 253, 253, 261, 262, 375, 384, 395, 399, 415, 420, 422, 429], "ζ = 1/2": [26, 26, 30, 30, 40, 40, 41, 41, 49, 49, 55, 55, 59, 59, 75, 75, 91, 91, 113, 113, 116, 116, 117, 117, 179, 179, 210, 210, 216, 216, 237, 237, 237, 237, 243, 243, 246, 246, 263, 263, 380, 380, 398, 398, 417, 417, 425, 425]}}, "density_of_states": {"bin_width_cm-1": 25, "percent_of_modes": [1, 17, 15, 4, 12, 1, 0, 4, 8, 13, 7, 0, 0, 0, 0, 7, 9, 1]}, "mean_frequency_cm-1": 178, "mean_frequency_by_element_cm-1": {"Ag": 67, "Cu": 111, "Ta": 139, "S": 260}, "debye_temperature_of_the_mean_frequency_K": 342, "widest_gap_cm-1": 109, "branch_groups": [{"branches": 24, "range_cm-1": [0, 129], "kinetic_energy_percent": {"Ag": 47, "Cu": 21, "Ta": 20, "S": 12}}, {"branches": 6, "range_cm-1": [175, 219], "kinetic_energy_percent": {"S": 87}}, {"branches": 10, "range_cm-1": [225, 263], "kinetic_energy_percent": {"S": 89}}, {"branches": 8, "range_cm-1": [372, 431], "kinetic_energy_percent": {"S": 86, "Ta": 14}}], "zero_point_energy_meV_per_atom": 33.1, "vibrational_free_energy_meV_per_atom": {"50 K": 32, "100 K": 25, "200 K": 1, "298 K": -33, "600 K": -180, "1000 K": -433}, "vibrational_entropy_J_per_K_mol_atoms": {"50 K": 7.7, "100 K": 16.2, "200 K": 29.0, "298 K": 37.8, "600 K": 54.4, "1000 K": 67.0}, "isochoric_heat_capacity_J_per_K_mol_atoms": {"50 K": 9.5, "100 K": 15.4, "200 K": 21.0, "298 K": 22.9, "600 K": 24.4, "1000 K": 24.7}, "isochoric_specific_heat_at_298_K_J_per_g_K": 0.311, "mean_on_site_force_constant_N_per_m": {"Ag": 45, "Cu": 60, "Ta": 382, "S": 150}, "rms_displacement_along_one_axis_at_298_K_Å": {"Ag": 0.19, "Cu": 0.155, "Ta": 0.107, "S": 0.133}, "rms_displacement_along_one_axis_at_0_K_Å": {"Ag": 0.057, "Cu": 0.057, "Ta": 0.035, "S": 0.055}, "rms_displacement_by_axis_at_298_K_Å": {"Ag": {"a": 0.221, "b": 0.183, "c": 0.161}, "Cu": {"a": 0.162, "b": 0.16, "c": 0.144}, "Ta": {"a": 0.107, "b": 0.108, "c": 0.105}, "S": {"a": 0.136, "b": 0.136, "c": 0.128}}}, "structure": {"cell": {"a": 7.599, "b": 6.883, "c": 6.627}, "sites": [["Ag", "4b", 0.2477, 0.183, 0], ["Cu", "2a", 0, 0.6635, 0.0159], ["Ta", "2a", 0, 0.333, 0.5264], ["S", "2a", 0, 0.3676, 0.1848], ["S", "2a", 0, 0.6333, 0.6731], ["S", "4b", 0.2473, 0.8293, 0.1214]], "relaxed_in": "r²SCAN", "starting_structure": "a calculated one from the Alexandria database"}, "ground_state": {"method": "r²SCAN", "program": "dft", "energy_above_hull_meV_per_atom": 30, "magnetic_order": "none"}, "notes_on_the_results": {"notes": ["The zone's boundary is listed only where a wave doubles the cell. The softest mode there has 47% of its kinetic energy on Ag, 22% on Ta, 19% on S and 12% on Cu, and moves the atoms mostly along a."]}, "run_times": {"this_property": ["r²SCAN single point (16 atoms, 64 k-points): 22 s on 4 vCPUs (Intel Xeon).", "r²SCAN single point, 118 runs: from 9 s (16 atoms, 64 k-points) to 41 s (32 atoms, 32 k-points) on 16 vCPUs, summing to 42 min.", "r²SCAN DFPT permittivity and Born charges with their ground state (16 atoms, 48 k-points, further k-points of its own for the field's response): 40 s on 16 vCPUs (Intel Xeon).", "phonopy, phonon spectrum and thermal properties from given force constants (16 atoms): 5 s on 4 vCPUs (Intel Xeon).", "phonopy, phonon density of states from given force constants (16 atoms): 2 s on 4 vCPUs (Intel Xeon).", "phonopy, phonon dispersion from given force constants (16 atoms): 1 s on 4 vCPUs (Intel Xeon).", "Together these used 11 vCPU-hours."]}}